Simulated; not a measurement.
{"reaction": "SiBr4 + H2S → SiBr3(SH) + HBr", "what": "Exchange of Br in silicon tetrabromide with H2S, in the gas", "ligands": {"SH": "sulfanyl"}, "about": "Each species is calculated as one uncharged molecule in vacuum, in its lowest form found, whatever its form in a real solid, liquid or vapour. Molecules are chosen to fill series, and some have never been made.", "series": ["Exchange of Br in MBr4 with H2S, in the gas", "Exchange of X in SiX4 with H2S, in the gas", "Exchange of Br in SiBr4 with a co-reactant, in the gas"], "method": {"program": "The DFT code, in Gaussian basis sets, with all electrons and scalar relativity (X2C).", "structures": "Shapes, conformers and spins were searched with the learned potential OrbMol-v2. The lowest few of each spin were then relaxed in PBE0-D3(BJ), which also gave the harmonic vibrations. That used x2c-TZVPPall on C and H, and the energies' basis on other atoms.", "energies": "Single points on those structures, each with a search for lower electronic states, in x2c-TZVPPall (quadruple zeta from K on) with added diffuse functions, and with no counterpoise correction. Open shells are unrestricted, and so is a singlet where that lowers it. Each species has the spin that is lowest in ωB97M-V, which is the main method. ωB97M(2) is a double hybrid.", "CCSD(T)": "On restricted Hartree–Fock orbitals, in x2c-TZVPPall, plus MP2's change on going to x2c-QZVPPall with added diffuse functions. Hf to Hg instead have cc-pwCVTZ-PP and cc-pwCVQZ-PP, with core potentials. The valence is correlated, with any shells just under it, and the rest is frozen. It isn't extrapolated to a complete basis.", "thermal_terms": "An ideal gas at 1 bar, of rigid rotors with PBE0-D3(BJ)'s unscaled harmonic vibrations. The entropy of modes under about 100 cm⁻¹ is damped by Grimme's formula. Only one conformer counts, so entropies and free energies of floppy molecules are rough. All the methods share these terms, and the spin–orbit shift.", "charges_and_bond_orders": "Intrinsic charges and spin populations come from the DFT code's own form of intrinsic atomic orbitals, and bond orders are Wiberg–Mayer indices in similar orbitals.", "spin_orbit_coupling": "Only degenerate radicals' first-order lowering is counted, from their PBE0 orbitals, or for a free atom from the DFT code's built-in PBE atom."}, "check_against_measurements": "This reaction counts as unchecked, as the check had too few cases like it. On 30 measured exchange enthalpies (nearly all the mean, per ligand, of replacing all of a centre's halides, methyls or hydrides with HF or water), ωB97M-V is off by a mean of 5 kJ/mol (11%), and passes the marks that were set beforehand.", "check_of_the_search": "Of 139 random reactions that were searched again, with 2.5 times the effort and other random starts, 0 of 263 species and 2 of 32 saddles came out over 4 kJ/mol lower. The largest fall in a barrier was 41 kJ/mol (13%). The reaction enthalpies moved by a mean of 0.1 kJ/mol (0.04%). That leaves out 1 whose repeat hadn't ended.", "products_less_reactants": {"enthalpy_at_298_K_kJ_per_mol": {"ωB97M-V": 25.8, "PBE0-D3(BJ)": 23.2, "r²SCAN-D4": 24.3, "ωB97M(2)": 27.1, "CCSD(T)": 25.7}, "agreement": "The 5 values agree on its sign. They span 4 kJ/mol, or 15% of ωB97M-V's.", "its_parts_kJ_per_mol": {"ωB97M-V electronic energy": 27.1, "spin–orbit shift": 0.0, "PBE0-D3(BJ) zero-point energy": -1.3, "heating to 298 K": -0.1}, "PBE0-D3(BJ)_entropy_at_298_K_J_per_mol_K": 15, "ωB97M-V_Gibbs_energy_at_1_bar_kJ_per_mol": {"298 K": 21, "500 K": 18, "700 K": 13}, "D3(BJ)_dispersion's_part_of_PBE0's_value_kJ_per_mol": -1.2}, "barrier": {"path": "One step, in the reactant's spin, in which one molecule of the co-reactant binds to the centre, and passes a hydrogen to the leaving ligand's donor atom. No other mechanism was searched, and one may be faster. Any complex of the two reactants isn't calculated here. Where a Lewis acid meets a base such as NH3 or H2O, the barrier from their complex can be higher by 100 kJ/mol or more.", "search": "It's the lowest found in 16 tries with the learned potential OrbMol-v2, refined in PBE0-D3(BJ). It was followed downhill to both sides in PBE0-D3(BJ) too.", "check_against_measurements": "This kind of step is unchecked, as the check had no such case. A check on 9 measured activation energies (of β-hydride elimination from alkyls of B, Al and Ga, and of the decay of SiH4, Si2H6 and GeH4) missed its marks, as only 5 gave a saddle in PBE0. With ωB97M-V added for such saddles, 9 of the same cases give one, and ωB97M-V is off by a mean of 10 kJ/mol (6.3%), and most on Si2H6, whose saddle lies under its products. Its changes between like molecules are 83% off, and too few are clear for a verdict.", "from_the_separate_reactants_to_the_saddle_without_tunnelling": {"enthalpy_at_298_K_kJ_per_mol": {"ωB97M-V": 149.2, "PBE0-D3(BJ)": 124.2, "r²SCAN-D4": 126.8, "ωB97M(2)": 153.2, "CCSD(T)": 152.9}, "agreement": "The 5 values agree on its sign. They span 29 kJ/mol, or 19% of ωB97M-V's.", "its_parts_kJ_per_mol": {"ωB97M-V electronic energy": 152.2, "spin–orbit shift": 0.0, "PBE0-D3(BJ) zero-point energy": 0.5, "heating to 298 K": -3.4}, "PBE0-D3(BJ)_entropy_at_298_K_J_per_mol_K": -136, "ωB97M-V_Gibbs_energy_at_1_bar_kJ_per_mol": {"298 K": 190, "500 K": 218, "700 K": 246}, "D3(BJ)_dispersion's_part_of_PBE0's_value_kJ_per_mol": -15.7}, "saddle_in_PBE0-D3(BJ)": {"imaginary_wavenumber_cm⁻¹": 344, "breaking": [{"bond": "S–H", "length_Å": 1.472, "order": 0.66}, {"bond": "Si–Br", "length_Å": 2.715, "order": 0.38}], "forming": [{"bond": "Br–H", "length_Å": 1.892, "order": 0.29}, {"bond": "Si–S", "length_Å": 2.287, "order": 0.68}], "moving_hydrogen's_intrinsic_charge_e": 0.15, "centre's_intrinsic_charge_e": 0.81, "atoms_Å": "Si 0.000 0.000 0.000; Br 0.511 -2.267 1.404; Br -0.077 1.698 -1.521; Br 0.508 1.149 1.801; Br -2.019 -0.814 -0.342; S 1.777 -0.918 -1.109; H 1.525 -2.028 -0.175; H 1.002 -1.367 -2.114"}}, "rates": {"method": "Transition-state theory for this one path, with no tunnelling or recrossing, for a free precursor molecule in 100 Pa of the co-reactant. It's capped where the step or its reverse would outrun the collisions of hard spheres 5 Å across. Where the two bind by over about 90 kJ/mol, most of the precursor can be held as their complex, and reacts more slowly than this. It's the forward rate alone, in the high-pressure limit, so a small molecule at a reactor's pressure can be far slower, and a surface far faster. The rates aren't checked against measurements, and an error of 10 kJ/mol changes one 8-fold at 300 °C. The methods share their entropies, whose error can be tenfold too, and isn't in the spread.", "200 °C": {"log10_of_the_rate_per_s": {"ωB97M-V": -13.6, "PBE0-D3(BJ)": -10.9, "r²SCAN-D4": -11.2, "ωB97M(2)": -14.1, "CCSD(T)": -14.0}, "spread_across_methods_in_powers_of_ten": 3.2, "in_ωB97M-V": {"set_by": "the saddle", "ΔH_kJ_per_mol": 150, "log10_of_the_prefactor_of_exp(−ΔH/RT)_per_s": 2.9}}, "300 °C": {"log10_of_the_rate_per_s": {"ωB97M-V": -10.7, "PBE0-D3(BJ)": -8.4, "r²SCAN-D4": -8.7, "ωB97M(2)": -11.1, "CCSD(T)": -11.0}, "spread_across_methods_in_powers_of_ten": 2.6, "in_ωB97M-V": {"set_by": "the saddle", "ΔH_kJ_per_mol": 151, "log10_of_the_prefactor_of_exp(−ΔH/RT)_per_s": 3.0}}, "400 °C": {"log10_of_the_rate_per_s": {"ωB97M-V": -8.6, "PBE0-D3(BJ)": -6.7, "r²SCAN-D4": -6.9, "ωB97M(2)": -8.9, "CCSD(T)": -8.9}, "spread_across_methods_in_powers_of_ten": 2.2, "in_ωB97M-V": {"set_by": "the saddle", "ΔH_kJ_per_mol": 152, "log10_of_the_prefactor_of_exp(−ΔH/RT)_per_s": 3.2}}}, "species": [{"species": "SiBr4", "name": "silicon tetrabromide", "formula": "Br4Si", "spin": "singlet", "starts_relaxed": {"by the learned potential": 16, "by DFT, until clearly higher": 3}, "in_PBE0-D3(BJ)": {"bonds_to_the_centre": [{"ligand": "Br", "count": 4, "distances_Å": {"Si–Br": 2.192}, "bond_order": 0.93, "relaxed_force_constant_N_per_m": 240, "ligand's_intrinsic_charge_e": -0.21}], "angles_degrees": {"Br–Si–Br": [109, 110]}, "centre's_charge_e": {"intrinsic": 0.84, "Bader": 2.66}, "dipole_moment_D": 0.0, "highest_filled_level_eV": -8.65, "orbital_gap_eV": 6.9, "zero_point_energy_kJ_per_mol": 13.7, "entropy_at_298_K_J_per_mol_K": 375, "strongest_harmonic_infrared_bands_[cm⁻¹,km/mol]": [[133, 3], [494, 386]], "atoms_Å": "Si 0.000 0.000 0.000; Br 0.519 -2.128 0.085; Br 0.071 0.687 -2.080; Br 1.431 1.149 1.199; Br -2.022 0.291 0.794"}}, {"species": "H2S", "name": "hydrogen sulfide", "formula": "H2S", "smiles": "S", "spin": "singlet"}, {"species": "SiBr3(SH)", "name": "tribromo(sulfanyl)silane", "formula": "HBr3SSi", "spin": "singlet", "starts_relaxed": {"by the learned potential": 24, "by DFT, until clearly higher": 3}, "in_PBE0-D3(BJ)": {"bonds_to_the_centre": [{"ligand": "Br", "count": 3, "distances_Å": {"Si–Br": 2.202}, "bond_order": 0.92, "relaxed_force_constant_N_per_m": 230, "ligand's_intrinsic_charge_e": -0.23}, {"ligand": "SH", "count": 1, "distances_Å": {"Si–S": 2.11}, "bond_order": 0.98, "relaxed_force_constant_N_per_m": 257, "ligand's_intrinsic_charge_e": -0.15}], "angles_degrees": {"Br–Si–Br": [107, 110], "Br–Si–S": [106, 112]}, "centre's_charge_e": {"intrinsic": 0.83, "Bader": 2.66}, "dipole_moment_D": 0.92, "highest_filled_level_eV": -8.04, "orbital_gap_eV": 6.57, "zero_point_energy_kJ_per_mol": 36.4, "entropy_at_298_K_J_per_mol_K": 397, "strongest_harmonic_infrared_bands_[cm⁻¹,km/mol]": [[214, 17], [480, 251], [565, 99], [767, 13], [2690, 5]], "atoms_Å": "Si 0.000 0.000 0.000; Br -0.125 -1.973 -0.970; Br -2.010 0.859 0.209; Br 0.896 -0.297 1.989; S 1.088 1.385 -1.163; H 2.209 0.642 -1.129"}}, {"species": "HBr", "name": "hydrogen bromide", "formula": "HBr", "smiles": "Br", "spin": "singlet"}], "run_times": ["search over shapes, conformers and spins, with the learned potential OrbMol-v2, 4 runs (2 to 6 atoms): 10 to 27 s each on 4 vCPUs (AMD EPYC).", "PBE0-D3(BJ) relaxations and vibrations, in the DFT code, 4 runs (2 to 6 atoms): 6 to 730 s each on 4 vCPUs (AMD EPYC).", "single points in four functionals, with PBE0's charges and bond orders, in the DFT code, 4 runs (2 to 6 atoms): 10 to 118 s each on 4 vCPUs (AMD EPYC).", "CCSD(T) in a triple-zeta basis, and MP2 in a quadruple-zeta one, in the DFT code, 3 runs (5 to 8 atoms): 52 to 150 s each on 16 vCPUs (AMD EPYC).", "CCSD(T) in a triple-zeta basis, and MP2 in a quadruple-zeta one, in the DFT code, 2 runs (2 to 3 atoms): 3 to 7 s each on 4 vCPUs (AMD EPYC).", "search for the saddle point, with the learned potential OrbMol-v2 (8 atoms): 88 s on 4 vCPUs (AMD EPYC).", "PBE0-D3(BJ) saddle search and vibrations, in the DFT code (8 atoms): 1,249 s on 8 vCPUs (AMD EPYC).", "single points in four functionals, with PBE0's charges and bond orders, in the DFT code (8 atoms): 171 s on 8 vCPUs (AMD EPYC)."]}